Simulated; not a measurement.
{"formula": "Ta3Nb2Mo", "space_group": "P2_1/m", "property": "optical response and colour of a metal", "method": {"name": "r²SCAN", "program": "dft", "known_error": "In our tests on 21 metals, its reflectance near 633 nm missed the measured one by 4 percentage points in the median, but by 19 to 28 in copper, TiN and AuAl₂, and in an earlier test by 38 in VN."}, "notes": ["The spectrum is that of independent particles, without local fields or spin–orbit coupling. The free electrons' damping isn't calculated, but taken as 0.1 eV. The transitions between bands are smeared by 0.1 eV, and their lifetimes, which would smooth peaks and dips, are left out.", "A reflectance is a flat surface's at normal incidence, and the colour is that of its mirror reflection in daylight. They and ε are means over polarisations. The film is free-standing and has that mean ε, and the sunlight is AM1.5G. The sphere is far smaller than the wavelength, and a value for a range is a mean over photon energy.", "The lowest plasmon is taken as the first energy at which ε₁ rises through zero with an ε₂ under 2, or under 5 if that zero is sharp. The strongest peak of energy loss can lie far higher. Over 8 eV ε₁ often grazes zero, so the plasmon can be many eV wide, and another zero could have counted. Its energy hasn't been tested against measurement."], "values": {"unscreened_plasma_energy_of_free_electrons_eV": 5.01, "least_unscreened_plasma_energy_over_polarisations_eV": 4.82, "polarisation_of_plasmon_and_onset": "none, as they are those of the mean ε", "lowest_plasmon_eV": 14.34, "interband_onset_eV": null, "reflectance_percent": {"450 nm": 52, "550 nm": 51, "633 nm": 55, "650 nm": 56}, "permittivity_at_633_nm": {"ε1": -2.7, "ε2": 18}, "interband_ε2": {"0.5 eV": 155, "0.75 eV": 77, "1 eV": 33, "1.25 eV": 20, "1.5 eV": 16, "2 eV": 18, "3 eV": 20, "5 eV": 19}, "plasmonic_quality_−ε1/ε2_at_633_nm": 0.15, "colour_CIELAB": {"L*": 77, "a*": 2, "b*": 0, "C*": 2}, "sunlight_absorbed_by_an_opaque_piece_percent": 33, "daylight_through_a_10_nm_film_percent": 24, "width_of_hyperbolic_range_eV": 0.0, "absorption_of_a_small_sphere_in_water_um2_per_um3": {"400 to 700 nm": 13, "700 to 1350 nm": 4.5}, "mean_interband_ε2_from_800_to_2500_nm": 50}, "structure": {"cell": {"a": 5.648, "b": 4.612, "c": 8.094, "beta": 90.07}, "sites": [["Ta", "2e", 0.0007, 0.25, 0.263], ["Ta", "2e", 0.4972, 0.25, 0.2444], ["Ta", "2e", 0.6738, 0.25, 0.5773], ["Nb", "2e", 0.3243, 0.25, 0.9101], ["Nb", "2e", 0.8246, 0.25, 0.92], ["Mo", "2e", 0.1715, 0.25, 0.5839]], "relaxed_in": "r²SCAN", "starting_structure": "a calculated one from the Alexandria database"}, "ground_state": {"method": "r²SCAN", "program": "dft", "energy_above_hull_meV_per_atom": 18, "magnetic_order": "none"}, "notes_on_the_results": {"notes": ["The free electrons' plasma energy is 5.01 eV (5.4 nearly perpendicular to the bc plane, 4.8 at 10° from c and 4.8 along b). The mean ε₁ first rises through zero at 2.16 eV, but with an ε₂ of 18 that is too damped to count as a plasmon. The lowest zero that is sharp, or has little loss, is the plasmon at 14.34 eV.", "Up to 8 eV, the mean ε₂ of the transitions between bands has a local peak of 19 at 5.1 eV. It is already over 1 at 0.3 eV, the lowest energy that is looked at, so no onset is given. A clear window, in which it stays under 1 just above the plasmon, is looked for only where the plasmon lies under 5 eV.", "The absorption of a small sphere of it in water has no strong, clear peak between 0.5 and 5 eV, but rises to 28 μm² per μm³ by 5 eV. The sphere's plasmon needs ε₁ near −3.5 and a small ε₂.", "From 3.72 eV to 4.52 eV, ε₁ is negative for one polarisation and positive for another, and that is the widest of several such stretches. But to count as hyperbolic it has to be larger in size than ε₂ in both, and no such range is 0.05 eV wide. Within that stretch it comes nearest at 4.40 eV, where ε is −0.76 + 15i nearly perpendicular to the bc plane and 0.79 + 15i at 6° from c."]}, "run_times": {"this_property": ["r²SCAN single point with independent-particle optics (12 atoms, 280 k-points, 140-point k-mesh for the optics, 205 bands, k·p interpolation between the k-points): 66 s on 16 vCPUs (AMD EPYC)."]}}